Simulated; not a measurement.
{"material": "amorphous SiO₂/largely crystalline HfO₂ with an oxide layer of Sm", "family": "dipole layers between amorphous silica and largely crystalline hafnia", "design": {"dopant": "Sm", "codopant": null, "share": 50}, "added_cations_1e14_per_cm2": {"Sm": 7.26}, "method": "Learned potentials made this structure. NEP89 quenched the two films, and PET-MAD relaxed them, and then, with every mass set to 25 u, melted the middle of the stack at 5000 K, held it at 3200 K for 4.5 ps, cooled it to 1400 K in 9 ps and then to 100 K, and relaxed it. r²SCAN in our DFT code at 500 eV (PAW, Γ point, dipole correction) then relaxed it for up to 12 steps, towards 0.12 eV/Å. Atoms tagged 0 stayed where the potentials put them, and those tagged 2 moved as one body. The undoped stacks' and crystalline oxides' values were calculated beforehand in our DFT code, with the same PAW files. A threshold shift is the vacuum step of a blank, which is the same stack with a layer of HfO₂, less this stack's. The learned potential is poor for open 4f shells, so it melted Y in place of Sm, and only the DFT relaxation tells the two apart. There Sm is trivalent, with its 4f electrons held in the core, so their levels are left out of the gap.", "check_against_measurements": "This method missed its check: for six elements, differences between mean shifts were 0.32 V off, where 0.25 was allowed and predicting no change gives 0.44. That supports a large change's direction, and not its size. The other quantities are unchecked. No measured shift was compared for Sm.", "limits": "There is no silicon channel, gate metal or fixed charge, and the layer was put at the interface by hand. The potentials have no explicit long-range electrostatics. PET-MAD's energies favour large dipoles more than r²SCAN's do, so it probably exaggerates differences between layers. The slab's free faces can set its gap. The melt's height is fixed by an assumed volume for each oxide, which the added thickness mostly repeats.", "note": "This is one small glass. Its step scatters from glass to glass by 0.6 to 1.2 V, depending on the layer, so only the mean of many is a prediction. A state's shares are as our DFT code divides it among the atoms, and another division would give other shares.", "caution": "Some of these results are doubtful; see the notes after them.", "zero_of_the_shifts": "The blank only adds HfO₂ to HfO₂, which should shift nothing, yet its vacuum step lies 0.26 ± 0.05 V from that of the stack with no layer, for an unknown cause. So the zero of these shifts is unsure by about that much, and those from the blank were mostly more negative than the measured ones.", "threshold_shift_of_all_cells_V": {"mean": -0.612, "standard_error": 0.08, "cells": 127, "mean_from_the_stack_with_no_layer": -0.344}, "r2SCAN": {"vacuum_step_hafnia_less_silica_eV": -1.536, "slab_gap_eV": 3.979, "highest_filled_state_shares": {"O": 0.95, "Si": 0.03, "Hf": 0.0, "Sm": 0.02}, "lowest_empty_state_shares": {"O": 0.39, "Si": 0.0, "Hf": 0.6, "Sm": 0.0}, "threshold_shift_V": -0.124, "largest_force_left_eV_per_angstrom": 0.656, "dopants": {"Sm": {"effective_coordination_number": 5.67, "oxygen_bond_angstrom": 2.333, "share_of_its_oxygens_on_Si": 0.43, "share_of_its_oxygens_on_Hf": 0.57}}, "Si_O_Si_bridges": 42, "oxygens_on_one_Si": 12, "O_O_bonds": 0}, "structure_from_the_learned_potentials": {"cell_angstrom": [10.5, 10.5, 29.0], "elements": "O O O O O O Si O O O O Si O Si O O O O O O Si Si O O O Si O O Si Si O O Si O O O Si Si O O O Si O Si O Si O O O O O Si Si Si O O Si Si O Si O Si O Si O O O Si O O O Si O Hf Hf O O Hf O Hf Hf O O Hf O O Hf O O O O O Hf Hf Hf O O O O O O Hf O Hf O O O Hf O Hf O Hf Hf Hf O O Hf O O O O O O Hf O O O O O O O O Hf O O O Hf Hf O O Hf Hf O O Sm O O O O Sm Sm O O Sm Sm O Sm O O O Sm O O Sm", "tags": "01110010100100101010101110010100001011001011010001100111001001001101110112221122112222222111111122212222122211122111112121111222112112212122211111111111111111111111", "positions_angstrom": [[5.513, 0.102, 5.42], [10.083, 0.581, 9.818], [6.174, 3.959, 13.003], [6.466, 7.151, 10.074], [1.048, 9.253, 6.183], [4.401, 6.578, 8.308], [4.39, 3.382, 9.58], [0.268, 1.223, 5.379], [8.125, 0.475, 11.873], [9.171, 1.807, 7.365], [7.974, 6.078, 5.251], [6.453, 4.07, 11.426], [6.774, 4.021, 6.229], [9.333, 6.546, 7.992], [5.193, 6.664, 14.436], [2.059, 8.61, 8.497], [8.342, 7.663, 11.912], [5.366, 3.629, 8.31], [9.149, 6.64, 9.595], [2.837, 3.448, 8.87], [5.202, 7.645, 9.246], [8.251, 4.642, 6.029], [5.036, 4.469, 10.644], [5.046, 4.589, 16.228], [7.623, 5.158, 11.148], [6.03, 10.327, 8.434], [4.247, 4.987, 6.266], [6.357, 0.201, 9.949], [10.263, 1.562, 8.517], [2.436, 8.542, 10.059], [8.074, 7.434, 7.438], [4.642, 2.486, 6.012], [9.298, 1.867, 5.745], [9.106, 3.44, 5.307], [4.232, 2.049, 10.448], [2.879, 0.58, 5.919], [6.781, 1.074, 11.308], [3.693, 6.276, 14.127], [4.71, 0.629, 7.893], [7.489, 8.835, 5.324], [0.892, 5.834, 13.035], [4.408, 0.924, 6.303], [0.438, 8.25, 13.517], [1.704, 4.439, 12.822], [7.22, 0.104, 7.38], [1.386, 7.336, 12.618], [5.75, 8.758, 8.197], [9.016, 5.047, 7.418], [2.831, 7.26, 6.363], [3.807, 2.003, 17.962], [2.086, 10.011, 10.68], [1.318, 0.357, 6.299], [1.547, 7.996, 7.09], [1.641, 3.201, 9.972], [0.296, 0.187, 12.451], [6.97, 2.637, 10.843], [7.268, 7.373, 6.004], [4.265, 6.544, 6.686], [5.633, 0.93, 12.46], [5.257, 3.793, 6.698], [1.049, 0.831, 7.836], [3.984, 5.662, 16.816], [5.643, 7.14, 6.044], [7.098, 10.354, 5.768], [1.639, 1.861, 10.939], [4.031, 8.284, 10.236], [0.276, 7.023, 7.372], [0.724, 0.499, 10.984], [1.56, 7.542, 11.017], [0.262, 3.017, 9.127], [8.124, 0.929, 5.107], [7.913, 6.696, 10.722], [0.534, 4.749, 18.215], [0.429, 1.886, 23.463], [0.429, 7.141, 23.461], [5.682, 3.04, 23.884], [2.319, 7.248, 19.783], [1.962, 3.213, 18.411], [9.183, 8.291, 23.886], [9.18, 9.726, 22.357], [0.502, 0.701, 19.834], [9.139, 10.295, 20.195], [2.174, 8.289, 23.887], [7.429, 7.143, 23.466], [7.428, 0.637, 21.876], [3.928, 0.637, 21.874], [2.179, 4.476, 22.364], [5.68, 8.291, 23.893], [9.18, 5.849, 23.834], [5.608, 4.715, 20.098], [1.55, 2.356, 16.593], [5.612, 7.264, 19.935], [5.684, 8.687, 18.412], [2.083, 8.785, 18.393], [7.33, 0.791, 19.758], [9.186, 1.024, 15.517], [7.432, 3.363, 22.069], [3.929, 5.888, 21.879], [0.432, 5.88, 21.881], [9.168, 4.671, 20.163], [0.431, 3.354, 22.072], [3.928, 7.139, 23.465], [5.676, 0.599, 23.831], [2.178, 9.724, 22.356], [3.904, 9.843, 18.334], [0.429, 8.604, 22.063], [2.182, 5.847, 23.835], [5.681, 4.48, 22.36], [7.786, 2.218, 18.397], [3.936, 0.862, 19.743], [4.362, 6.987, 17.712], [5.679, 9.728, 22.362], [9.183, 4.478, 22.363], [7.382, 6.113, 19.683], [7.206, 7.464, 17.887], [2.225, 1.949, 19.965], [0.074, 2.472, 15.318], [5.769, 9.926, 20.135], [2.177, 3.036, 23.892], [7.403, 10.115, 18.031], [3.93, 3.362, 22.075], [0.654, 7.372, 17.91], [2.181, 4.702, 20.258], [3.94, 5.986, 19.799], [7.445, 4.85, 18.126], [9.178, 0.596, 23.83], [3.93, 8.611, 22.076], [0.428, 0.63, 21.878], [0.001, 2.327, 18.857], [5.639, 1.937, 19.875], [7.428, 5.89, 21.882], [3.569, 1.392, 14.257], [0.51, 6.084, 19.699], [9.18, 3.039, 23.889], [5.677, 5.849, 23.834], [5.612, 9.316, 16.381], [7.43, 1.893, 23.459], [9.164, 3.751, 18.217], [7.428, 8.611, 22.075], [2.178, 0.594, 23.828], [3.928, 1.889, 23.46], [7.366, 0.364, 16.038], [2.181, 9.944, 20.22], [9.19, 7.162, 19.761], [0.791, 7.578, 15.631], [0.487, 9.99, 18.264], [0.98, 3.296, 13.675], [2.906, 6.118, 15.644], [9.193, 7.985, 15.987], [5.776, 3.304, 18.118], [6.891, 7.664, 15.499], [5.942, 1.743, 16.009], [3.398, 4.774, 18.08], [9.203, 8.583, 18.12], [3.595, 0.854, 12.043], [2.882, 7.433, 13.326], [3.762, 0.341, 16.182], [3.264, 4.78, 13.454], [1.774, 4.287, 11.197], [7.429, 9.544, 14.575], [5.002, 3.073, 14.427], [9.514, 3.772, 16.225], [2.25, 9.091, 16.354], [8.991, 9.448, 12.962]]}, "structure_after_r2SCAN": {"cell_angstrom": [10.5, 10.5, 29.0], "elements": "O O O O O O Si O O O O Si O Si O O O O O O Si Si O O O Si O O Si Si O O Si O O O Si Si O O O Si O Si O Si O O O O O Si Si Si O O Si Si O Si O Si O Si O O O Si O O O Si O Hf Hf O O Hf O Hf Hf O O Hf O O Hf O O O O O Hf Hf Hf O O O O O O Hf O Hf O O O Hf O Hf O Hf Hf Hf O O Hf O O O O O O Hf O O O O O O O O Hf O O O Hf Hf O O Hf Hf O O Sm O O O O Sm Sm O O Sm Sm O Sm O O O Sm O O Sm", "tags": "01110010100100101010101110010100001011001011010001100111001001001101110112221122112222222111111122212222122211122111112121111222112112212122211111111111111111111111", "positions_angstrom": [[5.513, 0.102, 5.42], [10.101, 0.627, 9.862], [6.602, 3.76, 12.814], [6.416, 7.187, 10.145], [1.048, 9.253, 6.183], [4.401, 6.578, 8.308], [4.393, 3.344, 9.557], [0.268, 1.223, 5.379], [8.29, 0.202, 11.613], [9.171, 1.807, 7.365], [7.974, 6.078, 5.251], [6.639, 3.908, 11.23], [6.774, 4.021, 6.229], [9.333, 6.546, 7.992], [5.197, 6.057, 13.691], [2.059, 8.61, 8.497], [8.241, 7.28, 12.095], [5.366, 3.629, 8.31], [9.141, 6.773, 9.59], [2.837, 3.448, 8.87], [5.183, 7.662, 9.252], [8.251, 4.642, 6.029], [5.11, 4.32, 10.677], [5.047, 4.186, 15.703], [7.696, 5.007, 10.722], [6.03, 10.327, 8.434], [4.247, 4.987, 6.266], [6.252, 0.079, 9.992], [10.263, 1.562, 8.517], [2.329, 8.433, 10.033], [8.074, 7.434, 7.438], [4.642, 2.486, 6.012], [9.298, 1.867, 5.745], [9.106, 3.44, 5.307], [4.304, 1.971, 10.327], [2.879, 0.58, 5.919], [7.01, 0.99, 11.189], [3.676, 5.8, 13.585], [4.71, 0.629, 7.893], [7.489, 8.835, 5.324], [0.853, 5.636, 12.944], [4.408, 0.924, 6.303], [0.614, 8.132, 13.076], [1.55, 4.165, 12.616], [7.22, 0.104, 7.38], [1.42, 7.044, 12.268], [5.75, 8.758, 8.197], [9.016, 5.047, 7.418], [2.831, 7.26, 6.363], [3.619, 1.412, 17.429], [1.779, 9.741, 10.846], [1.318, 0.357, 6.299], [1.547, 7.996, 7.09], [1.618, 3.105, 9.874], [0.256, 0.499, 12.627], [7.169, 2.491, 10.577], [7.268, 7.373, 6.004], [4.265, 6.544, 6.686], [5.917, 0.975, 12.383], [5.257, 3.793, 6.698], [1.049, 0.831, 7.836], [3.893, 5.12, 16.285], [5.643, 7.14, 6.044], [7.098, 10.354, 5.768], [1.764, 1.724, 10.778], [3.976, 8.395, 10.227], [0.276, 7.023, 7.372], [0.688, 0.536, 11.089], [1.547, 7.166, 10.662], [0.242, 3.016, 9.046], [8.124, 0.929, 5.107], [7.888, 6.613, 10.688], [0.412, 4.089, 17.532], [0.306, 1.187, 22.863], [0.307, 6.442, 22.861], [5.559, 2.34, 23.285], [2.175, 6.548, 19.251], [1.824, 2.529, 17.819], [9.06, 7.592, 23.286], [9.058, 9.027, 21.758], [0.394, 0.041, 19.243], [9.023, 9.622, 19.573], [2.052, 7.59, 23.288], [7.306, 6.444, 22.866], [7.306, -0.062, 21.277], [3.806, -0.062, 21.275], [2.057, 3.776, 21.765], [5.557, 7.592, 23.294], [9.057, 5.15, 23.235], [5.489, 4.052, 19.508], [1.435, 1.463, 15.934], [5.491, 6.588, 19.36], [5.553, 8.05, 17.813], [2.014, 8.09, 17.847], [7.184, 0.137, 19.196], [8.988, 0.138, 14.886], [7.31, 2.664, 21.47], [3.807, 5.189, 21.28], [0.31, 5.181, 21.282], [9.107, 3.985, 19.563], [0.308, 2.655, 21.472], [3.806, 6.44, 22.866], [5.554, -0.1, 23.232], [2.056, 9.025, 21.756], [3.774, 9.226, 17.771], [0.307, 7.905, 21.463], [2.06, 5.148, 23.236], [5.558, 3.781, 21.76], [7.701, 1.555, 17.87], [3.802, 0.207, 19.177], [4.137, 6.437, 17.232], [5.556, 9.028, 21.762], [9.06, 3.778, 21.764], [7.266, 5.459, 19.078], [7.082, 6.807, 17.317], [2.086, 1.28, 19.404], [-0.037, 1.595, 14.6], [5.637, 9.249, 19.575], [2.055, 2.337, 23.293], [7.197, 9.496, 17.487], [3.807, 2.663, 21.475], [0.509, 6.716, 17.385], [2.04, 3.98, 19.631], [3.815, 5.336, 19.224], [7.411, 4.217, 17.521], [9.056, -0.103, 23.23], [3.808, 7.912, 21.477], [0.306, -0.069, 21.278], [-0.078, 1.667, 18.246], [5.502, 1.261, 19.313], [7.306, 5.19, 21.282], [3.508, 0.858, 13.596], [0.356, 5.37, 19.097], [9.057, 2.34, 23.29], [5.555, 5.15, 23.234], [5.489, 8.671, 15.845], [7.307, 1.194, 22.859], [9.068, 3.053, 17.556], [7.306, 7.912, 21.475], [2.055, -0.105, 23.228], [3.806, 1.19, 22.861], [7.056, -0.266, 15.506], [2.059, 9.259, 19.654], [9.059, 6.493, 19.211], [0.666, 6.877, 15.099], [0.467, 9.369, 17.665], [0.82, 3.06, 13.443], [2.903, 5.642, 15.088], [9.072, 7.57, 15.297], [5.66, 2.685, 17.517], [6.864, 7.017, 14.755], [5.754, 1.216, 15.549], [3.25, 4.158, 17.446], [9.071, 8.029, 17.581], [3.965, 0.254, 11.534], [2.965, 7.032, 12.812], [3.392, -0.134, 15.599], [3.176, 4.321, 12.996], [1.496, 4.231, 11.011], [6.983, 9.091, 13.935], [5.076, 2.623, 13.827], [9.353, 2.817, 15.6], [2.13, 8.402, 15.822], [9.06, 9.238, 13.021]]}, "notes_on_the_results": {"known_limit": "Where our DFT code holds a lanthanide's 4f shell in the core, it uses pslibrary's PAW files with an added f projector. That projector was set by agreement with VASP, so a repeat in VASP isn't wholly independent. "}, "run_times": ["melt and quench of 2 cells with the learned potential PET-MAD, 64 runs (164 atoms): 2,172 to 5,386 s each on 4 vCPUs (AMD EPYC, Intel Xeon).", "r²SCAN relaxation in our DFT code, 128 runs (164 atoms): 154 to 1,190 s each on 16 vCPUs (AMD EPYC, Intel Xeon).", "HSE06 single point in our DFT code, 4 runs (164 atoms): 457 to 624 s each on 16 vCPUs (AMD EPYC)."]}